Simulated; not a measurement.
{"formula": "ScTiFe2", "space_group": "P4/mmm", "property": "electric field gradients and quadrupole couplings", "method": {"name": "r²SCAN", "program": "dft", "known_error": "In our tests on 74 crystals, none a known magnet or with a U, 83 quadrupole couplings lay typically 10% from the measured ones, but small ones can be far off, and in four salts with nearly degenerate d orbitals Fe's Mössbauer splittings were mostly 1.6 to 3 times too large."}, "notes": ["The gradients are for atoms at rest. Vzz is the tensor's principal value of largest size. A coupling is the size of eQVzz/h, for the isotope's tabulated quadrupole moment Q (Stone, IAEA, INDC(NDS)-0833, 2021).", "The gradients are those of the magnetic state, whose order, uneven filling of the orbitals or slight distortion can give a site a gradient or an asymmetry that the structure's symmetry forbids. Where it makes a site's atoms differ, the largest is given. An NQR line leaves out the hyperfine field of that order, which would split it.", "The remaining notes are on the crystal's structure and ground state.", "r²SCAN puts the magnetic metals Cr, Fe and Co too low in energy beside many of their compounds, so one that has been made can seem unstable, most of all where that element is among its competing phases.", "r²SCAN can give a metal moments that are too large, or that the real one lacks, and can choose the wrong order."], "caution": "Some of these results are doubtful; see the notes after them.", "structure": {"cell": {"a": 3.149, "c": 6.207}, "sites": [["Sc", "1a", 0, 0, 0], ["Ti", "1b", 0, 0, 0.5], ["Fe", "2h", 0.5, 0.5, 0.2848]], "relaxed_in": "r²SCAN", "starting_structure": "a calculated one from the Alexandria database"}, "values": {"sites": {"Sc": {"Vzz_1e21_V_per_m2": -0.83, "asymmetry": 0.0, "Vzz_axis": "along c (towards a neighbouring Ti)", "isotope": "45Sc", "quadrupole_coupling_size_MHz": 4.41, "highest_NQR_line_MHz": 0.946}, "Ti": {"Vzz_1e21_V_per_m2": 2.94, "asymmetry": 0.0, "isotope": "49Ti", "quadrupole_coupling_size_MHz": 17.6, "highest_NQR_line_MHz": 3.77}, "Fe": {"Vzz_1e21_V_per_m2": 2.12, "asymmetry": 0.0}}}, "ground_state": {"method": "r²SCAN", "program": "dft", "energy_above_hull_meV_per_atom": 138, "magnetic_order": "ferrimagnetic"}, "notes_on_the_results": {"notes": ["At Ti and Fe, a coarser mesh of k-points may change the gradient by up to a quarter, or by 0.04 × 10²¹ V/m² where it is small."]}, "run_times": {"this_property": ["r²SCAN single point with electric field gradients, 2 runs (4 atoms, spin-polarised): 39 s (6,084 k-points) and 72 s (16,250 k-points) on 16 vCPUs (Intel Xeon)."]}}